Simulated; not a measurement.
{"formula": "La3SbS6", "space_group": "Cmc2_1", "property": "Seebeck coefficient against doping and temperature", "of": {"carriers": "holes"}, "method": {"name": "Boltzmann equation at a constant relaxation time, on r²SCAN's bands with spin–orbit coupling and without rVV10", "program": "The DFT code and BoltzTraP2 26.3.1", "known_error": "In our only tests with gaps over 1 eV in r²SCAN, on three oxides and TiCoSb, whose gaps reach 2.2 eV, it fell short of all 14 measured coefficients, typically by a third. Our checks add no k-points between the lines that a note describes, so a value can occasionally be off by several times what they show, above all where many bands cross near an edge, as in a supercell."}, "notes": ["Each mass is that of one parabolic band with as many holes and the same conductivity or Seebeck coefficient.", "The values without an axis are for grains of all orientations side by side.", "While one sign of carrier conducts, the coefficient depends on how the relaxation time changes with energy, and not on its length. The second set of values has scattering in proportion to the density of states, which in doped crystals missed measurements by more, nearly always falling short, and sometimes had the wrong sign.", "The highest power factor is sought among the dopings of 10¹⁷ to 10²¹ per cm³ that give the coefficient the carriers' own sign, and leave the Fermi level within 0.5 eV of the gap.", "Doping only moves the Fermi level in the static crystal's bands, which is crude at 10²¹ per cm³. Phonon drag and polarons are left out, and whether the crystal can be so doped or so heated isn't calculated.", "The remaining notes are on the crystal's structure and ground state.", "The gap in r²SCAN+rVV10 is typically 20 to 30% too narrow, by our tests."], "structure": {"cell": {"a": 11.065, "b": 13.846, "c": 7.078}, "sites": [["La", "4a", 0, 0.0998, 0], ["La", "8b", 0.186, 0.3979, 0.0814], ["Sb", "4a", 0, 0.326, 0.6091], ["S", "4a", 0, 0.2699, 0.2306], ["S", "4a", 0, 0.4849, 0.8358], ["S", "8b", 0.162, 0.2412, 0.7846], ["S", "8b", 0.1638, 0.024, 0.2892]], "relaxed_in": "r²SCAN+rVV10", "starting_structure": "a calculated one from the Alexandria database"}, "values": {"net_doping_per_cm3": [1e+18, 1e+19, 1e+20, 1e+21], "seebeck_coefficient_microvolt_per_K": {"300 K": [680, 481, 283, 87], "600 K": [728, 529, 331, null], "900 K": [743, 552, 353, null]}, "seebeck_coefficient_with_scattering_by_density_of_states_microvolt_per_K": {"300 K": [674, 477, null, 116], "600 K": [743, 544, 346, null], "900 K": [752, 565, 366, null]}, "seebeck_coefficient_by_axis_microvolt_per_K": {"a": {"300 K": [null, null, null, null], "600 K": [null, null, null, null], "900 K": [null, null, null, null]}, "b": {"300 K": [null, null, null, null], "600 K": [null, null, null, null], "900 K": [null, null, null, null]}, "c": {"300 K": [690, 492, 294, 98], "600 K": [733, 534, 335, 129], "900 K": [748, 551, 352, 146]}}, "conductivity_over_relaxation_time_1e18_per_ohm_m_s": {"300 K": [null, null, null, 7.0], "600 K": [null, null, null, null], "900 K": [null, null, null, null]}, "conductivity_over_relaxation_time_by_axis_1e18_per_ohm_m_s": {"a": {"300 K": [null, null, null, null], "600 K": [null, null, null, null], "900 K": [null, null, null, null]}, "b": {"300 K": [null, null, null, null], "600 K": [null, null, null, null], "900 K": [null, null, null, null]}, "c": {"300 K": [0.015, 0.15, 1.4, 13], "600 K": [0.013, 0.13, 1.3, 12], "900 K": [0.011, 0.11, 1.1, 10]}}, "undoped_seebeck_coefficient_microvolt_per_K": {"900 K": null}, "undoped_seebeck_coefficient_with_scattering_by_density_of_states_microvolt_per_K": {"900 K": null}, "undoped_seebeck_coefficient_by_axis_microvolt_per_K": {"a": {"900 K": null}, "b": {"900 K": null}, "c": {"900 K": null}}, "undoped_conductivity_over_relaxation_time_1e18_per_ohm_m_s": {"900 K": null}, "undoped_conductivity_over_relaxation_time_by_axis_1e18_per_ohm_m_s": {"a": {"900 K": null}, "b": {"900 K": null}, "c": {"900 K": null}}, "undoped_carriers_of_each_sign_per_cm3": {"900 K": 3.6e+16}, "fermi_level_below_the_valence_band_top_eV": {"300 K": [-0.15, -0.09, -0.03, 0.06], "600 K": [-0.34, -0.22, -0.1, 0.05], "900 K": [-0.55, -0.37, -0.19, 0.02]}, "conductivity_mass_in_electron_masses": {"300 K": [null, null, null, 4.0], "600 K": [null, null, null, null], "900 K": [null, null, null, null]}, "seebeck_mass_in_electron_masses": {"300 K": [4.2, 4.2, 4.1, 3.1], "600 K": [3.1, 3.1, 3.0, null], "900 K": [2.4, 2.4, 2.4, null]}, "highest_power_factor_over_relaxation_time_1e10_W_per_m_K2_s": {"300 K": null, "600 K": null, "900 K": null}, "doping_at_that_power_factor_per_cm3": {"300 K": null, "600 K": null, "900 K": null}, "seebeck_coefficient_at_that_power_factor_microvolt_per_K": {"300 K": null, "600 K": null, "900 K": null}, "gap_of_these_bands_eV": 1.54}, "ground_state": {"method": "r²SCAN+rVV10", "program": "dft", "energy_above_hull_meV_per_atom": 49, "magnetic_order": "none"}, "notes_on_the_results": {"notes": ["The bands have a gap of 1.54 eV, against a gap of 1.56 eV without spin–orbit coupling. r²SCAN puts empty f bands too low and filled ones too high, so these results would be unreliable if the narrow f bands of La lay near a band edge, which this calculation doesn't tell.", "Within 0.3 eV of their top, the valence bands have maxima at a point near k = (0, 1, 0.22) (2 valleys), at the zone-boundary point k = (0.5, 0.5, 0) (2 valleys) and at the zone-boundary point k = (0, 0, 0.5) (one valley, in one spin–orbit branch, 0.23 eV lower). Here k is in the reciprocal axes of the conventional cell. Valleys with a barrier of under 15 meV between them count as one. Where the coupling parts the spins, a valley that is named for a point may lie beside it. Where two bands cross, the interpolation can make the crossing look like a valley.", "The sums count the calculated bands' states within 1.2 eV of the band edges, with BoltzTraP2's limit on the Fermi function's argument (fd._FD_XMAX) set to 60. For the second set, our script finds the mean squared velocity at each energy in bins of 0.005 meV, on up to eight randomly shifted k-meshes.", "BoltzTraP2 interpolated the bands from 1,555 k-points that symmetry leaves distinct, and misses further points near the edges by about 1 meV. The crystal's lattice planes lie up to 8.6 Å apart, so each k-point near a band edge was put on a line of 16 across the zone, at right angles to those planes. As a check, the sums were repeated with lines of half as many, with other random shifts. That changes the given tables of Seebeck coefficients and conductivities by 4% or less, with a coefficient's size taken as at least 86 μV/K and at most 500. Any that it changes by over 5%, or doesn't give, is null, as is an axis's coefficient wherever its conductivity is. So is any mass or power factor that rests on one, or itself changes by over 10%, or whose best doping isn't settled.", "At 900 K and light doping, the undoped crystal's own electrons and holes shrink the second set's values. Those values then hang on the gap.", "The undoped values hang on the gap, and the coefficient above all on the assumption that electrons and holes have the same relaxation time. At 900 K they hold only for a perfect crystal, since a real one's defects can outnumber so few carriers. At 300 and 600 K so few carriers cross the gap that they aren't given."]}, "run_times": {"this_property": ["r²SCAN single point (20 atoms, 16 k-points): 22 s on 4 vCPUs (AMD EPYC).", "r²SCAN single point (20 atoms, 90 k-points): 33 s on 16 vCPUs (Intel Xeon).", "r²SCAN single point with band energies, 2 runs (20 atoms, 16 k-points): 20 s (bands at 40 k-points) and 33 s (bands at 48 k-points) on 16 vCPUs (AMD EPYC).", "r²SCAN+SOC single point with band energies, 3 runs (20 atoms, 16 k-points): from 31 s (bands at 24 k-points) to 4.2 min (bands at 145 k-points) on 16 vCPUs, summing to 5.4 min.", "r²SCAN+SOC single point with band energies, 7 runs (20 atoms, 16 k-points, bands at 202 k-points): 7.1 to 11 min each on 16 vCPUs (Intel Xeon), summing to 61 min.", "BoltzTraP2, band interpolation and Boltzmann transport, 2 runs (20 atoms, 28 bands): 12 s (751 irreducible k-points) and 21 s (1,555 irreducible k-points) on 4 vCPUs (AMD EPYC).", "BoltzTraP2, band interpolation and search for valleys (20 atoms, 28 bands, 147 irreducible k-points): 2 s on 4 vCPUs (AMD EPYC).", "Together these used 18 vCPU-hours."]}}